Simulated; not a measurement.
{"formula": "AgGa2O2(PO4)", "space_group": "C2/c", "property": "effective masses", "method": {"name": "r²SCAN without spin–orbit coupling or phonons, as the bare bands' conductivity masses, averaged over each edge's carriers at 300 K", "program": "The DFT code and BoltzTraP2 26.3.1", "known_error": "We have no test on bands as narrow as its holes', whose masses depend strongly on the functional, and whose real carriers often hop as small polarons, while in our tests the electrons' masses of 12 semiconductors were 8% off HSE06's."}, "notes": ["A carrier's mass is the harmonic mean over directions.", "The distance to the next band is the least at one k-point, among the states within 0.1 eV of the edge.", "Coordinates of k are in the reciprocal axes of the conventional cell.", "The remaining notes are on the crystal's structure and ground state.", "r²SCAN puts Cu's and Ag's filled d levels too high, so such a compound's gap is typically 0.8 to 1.5 eV too narrow, and can close."], "values": {"electron_mass_mₑ": 0.41, "electron_masses_by_direction_mₑ": {"at 6° from the normal to the ab plane": 0.38, "along b": 0.42, "at 6° from a": 0.43}, "electron_density_of_states_mass_mₑ": 0.4, "effective_density_of_conduction_states_at_300_K_per_cm3": 6.4e+18, "conduction_bottom_at": "Γ", "distance_to_the_next_conduction_band_eV": 2.88, "hole_mass_mₑ": 7.0, "hole_masses_by_direction_mₑ": {"at 5° from c": 4.1, "at 5° from the normal to the bc plane": 9.4, "along b": 13}, "hole_density_of_states_mass_mₑ": 8.9, "effective_density_of_valence_states_at_300_K_per_cm3": 6.7e+20, "valence_top_at": "near k = (0.76, 0, −0.07)", "distance_to_the_next_valence_band_eV": 0.01}, "structure": {"cell": {"a": 8.742, "b": 11.152, "c": 5.715, "beta": 114.52}, "sites": [["Ag", "4e", 0, 0.099, 0.25], ["Ga", "8f", 0.1313, 0.4197, 0.153], ["P", "4e", 0, 0.8052, 0.25], ["O", "8f", 0.0889, 0.2676, 0.9956], ["O", "8f", 0.1264, 0.1104, 0.7052], ["O", "8f", 0.1266, 0.4418, 0.4725]], "relaxed_in": "r²SCAN", "starting_structure": "a calculated one from the Alexandria database"}, "ground_state": {"method": "r²SCAN", "program": "dft", "energy_above_hull_meV_per_atom": 75, "magnetic_order": "none"}, "run_times": {"this_property": ["r²SCAN single point with band energies, 6 runs (20 atoms, 36 k-points): from 8 s (bands at 72 k-points) to 21 s (bands at 320 k-points) on 16 vCPUs (AMD EPYC), summing to 79 s.", "r²SCAN single point with band energies (20 atoms, 36 k-points, bands at 1 k-point): 10 s on 4 vCPUs (AMD EPYC).", "BoltzTraP2, band interpolation and Boltzmann transport (20 atoms, 4 bands, 509 irreducible k-points): 20 s on 4 vCPUs (AMD EPYC).", "Together these used 23 vCPU-minutes."]}}